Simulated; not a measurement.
{"formula": "ZnGa2TeSe3", "space_group": "P1", "property": "lattice thermal conductivity", "of": {"temperature_K": 600}, "method": {"name": "the phonons' Boltzmann equation with three-phonon, four-phonon and isotope scattering, and wave-like tunnelling between branches, on forces from r²SCAN+rVV10", "program": "The DFT code, phono3py 4.13 and FourPhonon 1.3, with our own scripts for the force constants", "known_error": "In our test of r²SCAN near 300 K on 44 crystals that are bonded in three dimensions, it lay typically 13% above single crystals' measured values and 50% above polycrystals', and one in ten was off by a factor of 2."}, "notes": ["Te and Se are ordered here on sites with like surroundings, over which a real sample may mix them at random. The conductivity is the ordered model's. Scattering by disorder is left out, so the disordered alloy's may be several times lower, above all where it mixes unlike masses.", "The conductivity is a mean over directions, for the perfect lattice as it is at 0 K, whether or not that survives to this temperature.", "The force constants were fitted to the forces in 296 randomly displaced supercells, with Born charges found by perturbation theory with r²SCAN.", "The strongest bonds set the cubic forces' share, which says little of a loosely held atom.", "The carriers' medians are weighted by the heat that each mode carries, and that of the free path needn't be the product of the other two. These medians follow whichever modes still carry the heat, so more scattering can raise them.", "Branches are counted from the lowest at each wavevector.", "The phonons' mesh has 1,573 wavevectors, and a listed mode's share of the heat is that of all its equivalent wavevectors together. The modes nearest Γ also stand for the longer waves that the mesh misses, so their shares, and those of the lowest frequencies, depend on the mesh.", "Tunnelling between branches is in the conductivity, and is left out of the shares of the heat and of the medians.", "An element's sites are numbered in the order in which the structure lists them.", "Wavevectors q are in the reciprocal axes of the conventional cell.", "The values leave out spin–orbit coupling.", "The remaining notes are on the crystal's structure and ground state.", "The gap in r²SCAN+rVV10 is typically 20 to 30% too narrow, by our tests.", "With spin–orbit coupling a gap in r²SCAN+rVV10 is usually too narrow, so it needn't be nearer the real one than the gap without."], "structure": {"cell": {"a": 5.637, "b": 5.667, "c": 6.764, "alpha": 113.46, "beta": 113.7, "gamma": 91.03}, "sites": [["Zn", "1a", 0, 0, 0], ["Ga", "1a", 0.5183, 0.486, 0.0026], ["Ga", "1a", 0.7764, 0.2599, 0.5149], ["Te", "1a", 0.3804, 0.8599, 0.284], ["Se", "1a", 0.1441, 0.1124, 0.7433], ["Se", "1a", 0.6214, 0.6186, 0.7418], ["Se", "1a", 0.9036, 0.3896, 0.2647]], "relaxed_in": "r²SCAN+rVV10", "starting_structure": "a calculated one from the Open Quantum Materials Database"}, "values": {"conductivity_W_per_m_K": 3.5, "conductivity_by_axis_W_per_m_K": {"a": 3.3, "b": 3.2, "c": 4.0}, "principal_conductivities_W_per_m_K": [3.2, 3.3, 4.0], "isotopically_pure_conductivity_W_per_m_K": 3.6, "conductivity_in_100_nm_grains_W_per_m_K": 2.3, "conductivity_by_axis_within_one_100_nm_grain_W_per_m_K": {"a": 2.1, "b": 2.1, "c": 2.6}, "frequency_below_which_heat_is_carried_in_100_nm_grains_cm-1": {"50%": 45, "90%": 82}, "percent_of_heat_by_the_lowest_three_branches_in_100_nm_grains": 82, "lattice_thermal_diffusivity_mm2_per_s": 2.2, "isochoric_heat_capacity_MJ_per_m3_K": 1.61, "heat_carriers": {"median_free_path_nm": 45, "median_speed_km_per_s": 2.1, "median_lifetime_ps": 20, "percent_of_heat_capacity_that_carries_half_the_heat": 1.2}, "frequency_below_which_heat_is_carried_cm-1": {"50%": 38, "90%": 71}, "percent_of_heat_by_frequency_cm-1": {"0 to 20": 17, "20 to 30": 18, "30 to 40": 18, "40 to 50": 18, "50 to 60": 13, "60 to 70": 5, "70 to 80": 3, "80 to 90": 3, "over 90": 4}, "percent_of_heat_by_branch": {"1": 35, "2": 28, "3": 24, "4": 2, "5": 2, "6": 2, "7 to 21": 5}, "modes_that_carry_the_most_heat": [{"branch": 1, "at": "q = (1/13, 0, 0)", "equivalent_wavevectors": 2, "frequency_cm-1": 10, "speed_km_per_s": 2.6, "lifetime_ps": 160, "percent_of_heat": 1.6}, {"branch": 3, "at": "q = (0, 0, 1/11)", "equivalent_wavevectors": 2, "frequency_cm-1": 20, "speed_km_per_s": 3.7, "lifetime_ps": 69, "percent_of_heat": 1.4}, {"branch": 3, "at": "q = (1/13, 0, 0)", "equivalent_wavevectors": 2, "frequency_cm-1": 19, "speed_km_per_s": 3.7, "lifetime_ps": 70, "percent_of_heat": 1.4}, {"branch": 1, "at": "q = (0, 1/11, 0)", "equivalent_wavevectors": 2, "frequency_cm-1": 12, "speed_km_per_s": 2.7, "lifetime_ps": 100, "percent_of_heat": 1.3}, {"branch": 3, "at": "q = (0, 1/11, 0)", "equivalent_wavevectors": 2, "frequency_cm-1": 22, "speed_km_per_s": 3.6, "lifetime_ps": 58, "percent_of_heat": 1.3}, {"branch": 1, "at": "q = (0, 0, 1/11)", "equivalent_wavevectors": 2, "frequency_cm-1": 14, "speed_km_per_s": 2.6, "lifetime_ps": 120, "percent_of_heat": 1.1}, {"branch": 3, "at": "q = (1/13, 0, −1/11)", "equivalent_wavevectors": 2, "frequency_cm-1": 23, "speed_km_per_s": 4.1, "lifetime_ps": 41, "percent_of_heat": 1.0}, {"branch": 1, "at": "q = (0, 1/11, −1/11)", "equivalent_wavevectors": 2, "frequency_cm-1": 11, "speed_km_per_s": 2.3, "lifetime_ps": 120, "percent_of_heat": 1.0}], "heat_capacity_weighted_anharmonic_linewidth_percent_of_frequency": 2.0, "cubic_forces_at_classical_thermal_displacements_percent_of_harmonic": 26, "four_phonon_percent_of_heat_carrying_phonons_scattering": 14, "tunnelling_percent_of_conductivity": 3}, "ground_state": {"method": "r²SCAN+rVV10", "program": "dft", "energy_above_hull_meV_per_atom": 13, "magnetic_order": "none"}, "notes_on_the_results": {"notes": ["The direction of the lowest principal value lies 30° from b.", "The conductivity would be 17% higher without four-phonon scattering, and unchanged in the relaxation-time approximation.", "Our own correction for the longest sound waves, which phono3py's mesh samples poorly, gives 10% of the conductivity.", "The grains' walls are taken to scatter every phonon. The conductivity in grains includes 0.09 W/(m K) of tunnelling, which was calculated again with the walls' scattering added to the modes' widths. The values by axis within one grain include tunnelling.", "By the fitted force constants, the lowest optical mode at Γ is 73 cm⁻¹, with 33% of its kinetic energy on Se (14% on Se3 and 10% on Se1), 30% on Te, 22% on Zn and 16% on Ga; and the lowest mode of the waves that double the cell, at q = (1/2, 1/2, 0), is 43 cm⁻¹, with 32% of its kinetic energy on Te, 30% on Se (17% on Se3), 27% on Ga (18% on Ga2) and 12% on Zn. A mode can be low because its atoms are heavy, so these shares needn't show which atom is held most loosely.", "A separate calculation of its harmonic spectrum, by frozen waves, found no imaginary mode at its own wavevectors."]}, "run_times": {"this_property": ["Drawing of randomly displaced supercells: 1 s on 4 vCPUs (AMD EPYC).", "r²SCAN+rVV10 single point, 200 runs: from 5 s (28 atoms, 12 k-points) to 20 s (35 atoms, 12 k-points) on 16 vCPUs (AMD EPYC), summing to 36 min.", "r²SCAN+rVV10 single point, 100 runs: from 14 s (21 atoms, 9 k-points) to 26 s (28 atoms, 9 k-points) on 4 vCPUs (AMD EPYC), summing to 32 min.", "r²SCAN DFPT permittivity and Born charges with their ground state (7 atoms, 100 k-points, 294-point k-mesh for the density and further k-points of its own for the field's response): 98 s on 16 vCPUs (AMD EPYC).", "phono3py and FourPhonon, phonon Boltzmann transport with three-phonon scattering and randomly sampled four-phonon processes, after a fit of force constants to given forces (7 atoms, 1,573 three-phonon q-points): 13 min on 16 vCPUs (Intel Xeon).", "Together these used 16 vCPU-hours."]}}